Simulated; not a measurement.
{"formula": "Ca3Ga4Al4", "space_group": "Immm", "property": "plasma frequency and Fermi velocity", "method": {"name": "r²SCAN", "program": "The DFT code and BoltzTraP2 26.3.1", "known_error": "In our tests on 28 metals, its plasma frequencies missed the measured ones by 13% in the median and were mostly too high, most of all in the magnets Fe and FeSn, at 1.7 and 2.6 times the measured."}, "notes": ["The sums over the Fermi surface are at 300 K, without spin–orbit coupling. The plasma frequency is Drude's, unscreened. All electrons are taken to have one mean free path λ, which isn't calculated. Correlations that make electrons heavier are left out."], "caution": "Some of these results are doubtful; see the notes after them.", "structure": {"cell": {"a": 4.547, "b": 6.902, "c": 14.493}, "sites": [["Ca", "2a", 0, 0, 0], ["Ca", "4j", 0.5, 0, 0.3785], ["Ga", "4h", 0, 0.1837, 0.5], ["Ga", "4i", 0, 0, 0.2206], ["Al", "8l", 0, 0.3079, 0.3338]], "relaxed_in": "r²SCAN", "starting_structure": "a calculated one from the Alexandria database"}, "values": {"plasma_frequency_eV": 3.19, "rms_fermi_velocity_1e5_m_per_s": 5.6, "resistivity_times_mean_free_path_1e-16_ohm_m2": 29.9, "lowest_plasma_frequency_eV": 2.35, "highest_plasma_frequency_eV": 4.27, "resistivity_times_mean_free_path_along_best_axis_1e-16_ohm_m2": 19.0, "resistivity_times_mean_free_path_along_worst_axis_1e-16_ohm_m2": 44.1}, "ground_state": {"method": "r²SCAN", "program": "dft", "energy_above_hull_meV_per_atom": 60, "magnetic_order": "none"}, "notes_on_the_results": {"notes": ["The plasma frequency is 4.27 eV along a, 2.60 along c and 2.35 along b, with a root mean square of 3.19. On their own k-mesh, these sums have 0.26 states per eV and atom at the Fermi level.", "The resistivity times λ is 19.0 × 10⁻¹⁶ Ω m² along a, 39.9 along c and 44.1 along b, with a harmonic mean of 29.9.", "These figures aren't quite converged: between the two densest k-meshes that were used, the lowest, the middle and the highest plasma frequency differ by 0.07, 0.02 and 0.19 eV, and their root mean square by 3%.", "A check of the slopes at some points suggests that the interpolation makes the plasma frequency about 4% too low."]}, "run_times": {"this_property": ["r²SCAN single point with band energies, 15 runs (11 atoms, 192 k-points): from 9 s (bands at 65 k-points) to 46 s (bands at 2,102 k-points) on 16 vCPUs (AMD EPYC), summing to 5.6 min.", "BoltzTraP2, band interpolation and Boltzmann transport, 5 runs (11 atoms): from 4 s (5 bands, 65 irreducible k-points) to 51 s (6 bands, 2,921 irreducible k-points) on 4 vCPUs (AMD EPYC), summing to 73 s.", "BoltzTraP2, band interpolation and Boltzmann transport (11 atoms, 6 bands, 8,410 irreducible k-points): 4.2 min on 32 vCPUs (AMD EPYC).", "Together these used 3.8 vCPU-hours."]}}